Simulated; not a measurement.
{"formula": "Ba3CaSn2", "space_group": "Ibam", "property": "spin–orbit splittings at the band edges", "method": {"name": "r²SCAN with spin–orbit coupling", "program": "dft", "known_error": "In our tests on 11 semiconductors with no atom heavier than tellurium, r²SCAN's split-off energies were typically 5% under the measured ones (in Carrier and Wei, arXiv:cond-mat/0403409), while its gaps are usually too narrow, and its spin splittings have had only one test against measurement (Sakano et al., arXiv:1205.3005)."}, "notes": ["The bands, and so the gap, were made self-consistent with spin–orbit coupling, with no atom moved.", "The crystal has an inversion, which with time reversal keeps every level twofold, so no band's spins are split."], "caution": "The crystal's structure or ground state is in some doubt; see the notes after the results.", "structure": {"cell": {"a": 7.947, "b": 17.17, "c": 7.553}, "sites": [["Ba", "4a", 0, 0, 0.25], ["Ba", "8j", 0.2141, 0.3167, 0], ["Ca", "4b", 0.5, 0, 0.25], ["Sn", "8j", 0.2264, 0.6164, 0]], "relaxed_in": "r²SCAN", "starting_structure": "a calculated one from the Alexandria database"}, "values": {"r²SCAN_gap_without_the_coupling_eV": 0.31, "r²SCAN_gap_with_the_coupling_eV": 0.24, "valence_top_at": "Γ", "conduction_bottom_at": "Γ", "valence_spin_splitting_meV": 0, "valence_spin_splitting_coefficient_α_eV_Å": 0, "conduction_spin_splitting_meV": 0, "conduction_spin_splitting_coefficient_α_eV_Å": 0}, "ground_state": {"method": "r²SCAN", "program": "dft", "energy_above_hull_meV_per_atom": 58, "magnetic_order": "none"}, "notes_on_the_results": {"notes": ["Without the coupling, neither edge is a threefold level that lies clear of the other bands, so no split-off energy is given.", "The remaining notes are on the crystal's structure and ground state.", "In r²SCAN, a gap as narrow as this crystal's is often half the real one, or less."]}, "run_times": {"this_property": ["r²SCAN+SOC single point with band energies (12 atoms, 32 k-points, with a search for the band edges over many further k-points): 47 s on 16 vCPUs (AMD EPYC)."]}}